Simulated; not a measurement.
{"formula": "Y4O(NO3)(OH)9", "space_group": "P2_1", "property": "Bader charges", "method": {"name": "r²SCAN, with Bader's analysis of the density", "program": "our DFT code", "known_error": "In our tests on over 100 crystals, our DFT code's and VASP's mean charges of an element differed by 0.01 e in the median, and by about 0.3 e at most, in perchlorates, where our DFT code's match a calculation with all the electrons."}, "notes": ["Sites are numbered by element in the order of the structure's list, and are given only where an element's atoms differ by 0.05 e or more.", "A Bader charge is not an oxidation state: in a salt it's usually smaller, and in an alloy it also counts how the atoms share the space.", "Our own script averages the atoms' charges, and gives any maximum of the density on a bond between two like atoms of a non-metal or metalloid to those atoms.", "The remaining notes are on the crystal's structure and ground state.", "The gap in r²SCAN is typically 20 to 30% too narrow, by our tests."], "structure": {"cell": {"a": 3.623, "b": 16.411, "c": 9.362, "beta": 101.37}, "sites": [["N", "2a", 0.1955, 0.0006, 0.2542], ["H", "2a", 0.0199, 0.4784, 0.0657], ["H", "2a", 0.0708, 0.1593, 0.1454], ["H", "2a", 0.0871, 0.8501, 0.1667], ["H", "2a", 0.2945, 0.548, 0.5135], ["H", "2a", 0.3169, 0.3582, 0.5963], ["H", "2a", 0.2755, 0.9095, 0.5248], ["H", "2a", 0.36, 0.6868, 0.7045], ["H", "2a", 0.4786, 0.893, 0.9458], ["H", "2a", 0.6354, 0.0596, 0.0452], ["Y", "2a", 0.1325, 0.3297, 0.273], ["Y", "2a", 0.2069, 0.722, 0.4003], ["Y", "2a", 0.368, 0.0399, 0.7328], ["Y", "2a", 0.4704, 0.2272, 0.9466], ["O", "2a", 0.0502, 0.2135, 0.1034], ["O", "2a", 0.0224, 0.9624, 0.1449], ["O", "2a", 0.1202, 0.0733, 0.2736], ["O", "2a", 0.0811, 0.47, 0.1699], ["O", "2a", 0.0939, 0.791, 0.175], ["O", "2a", 0.2116, 0.5764, 0.422], ["O", "2a", 0.259, 0.3105, 0.5355], ["O", "2a", 0.3275, 0.7367, 0.6497], ["O", "2a", 0.3174, 0.9104, 0.6294], ["O", "2a", 0.351, 0.1753, 0.7194], ["O", "2a", 0.443, 0.9649, 0.3454], ["O", "2a", 0.4967, 0.0899, 0.964], ["O", "2a", 0.4547, 0.8399, 0.9019]], "relaxed_in": "r²SCAN", "starting_structure": "a calculated one from the Materials Project"}, "values": {"mean_charges_e": {"N": 0.9, "H": 0.59, "Y": 2.29, "O": -1.18}, "charges_of_unlike_sites_e": {"H1": 0.59, "H2": 0.6, "H3": 0.61, "H4": 0.61, "H5": 0.59, "H6": 0.58, "H7": 0.57, "H8": 0.56, "H9": 0.58, "O1": -1.36, "O2": -0.6, "O3": -0.57, "O4": -1.35, "O5": -1.38, "O6": -1.38, "O7": -1.35, "O8": -1.33, "O9": -1.33, "O10": -1.43, "O11": -0.6, "O12": -1.33, "O13": -1.32}, "mean_basin_volumes_Å3": {"N": 5.7, "H": 2.3, "Y": 12.4, "O": 15.2}}, "ground_state": {"method": "r²SCAN", "program": "our DFT code", "energy_above_hull_meV_per_atom": 0, "magnetic_order": "none"}, "run_times": {"this_property": ["Our DFT code, r²SCAN single point with Bader charges (54 atoms, 80 k-points): 46 s on 16 vCPUs (AMD EPYC)."]}}